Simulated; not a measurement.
{"formula": "SrNiAsH", "space_group": "P4/nmm", "property": "optical response and colour of a metal", "method": {"name": "r²SCAN", "program": "dft", "known_error": "In our tests on 21 metals, its reflectance near 633 nm missed the measured one by 4 percentage points in the median, but by 19 to 28 in copper, TiN and AuAl₂, and in an earlier test by 38 in VN."}, "notes": ["The spectrum is that of independent particles, without local fields or spin–orbit coupling. The free electrons' damping isn't calculated, but taken as 0.1 eV. The transitions between bands are smeared by 0.1 eV, and their lifetimes, which would smooth peaks and dips, are left out.", "A reflectance is a flat surface's at normal incidence, and the colour is that of its mirror reflection in daylight. They and ε are means over polarisations. The film is free-standing and has that mean ε, and the sunlight is AM1.5G. The sphere is far smaller than the wavelength, and a value for a range is a mean over photon energy. The dip is the lowest clear local minimum from 390 to 750 nm, and its place is only rough.", "The lowest plasmon is taken as the first energy at which ε₁ rises through zero with an ε₂ under 2, or under 5 if that zero is sharp. The strongest peak of energy loss can lie far higher."], "values": {"unscreened_plasma_energy_of_free_electrons_eV": 3.87, "least_unscreened_plasma_energy_over_polarisations_eV": 0.7, "polarisation_of_plasmon_and_onset": "across c", "lowest_plasmon_eV": 1.34, "interband_onset_eV": null, "width_of_clear_window_above_plasmon_eV": 0.0, "reflectance_percent": {"450 nm": 25, "550 nm": 29, "633 nm": 30, "650 nm": 30}, "permittivity_at_633_nm": {"ε1": 2.7, "ε2": 6.6}, "dip_in_reflectance": {"wavelength_nm": 430, "reflectance_percent": 25}, "interband_ε2": {"0.5 eV": 4.9, "0.75 eV": 1.2, "1 eV": 0.82, "1.25 eV": 0.61, "1.5 eV": 6.7, "2 eV": 6.4, "3 eV": 3.8, "5 eV": 5.1}, "colour_CIELAB": {"L*": 60, "a*": 1, "b*": 5, "C*": 5}, "sunlight_absorbed_by_an_opaque_piece_percent": 60, "daylight_through_a_10_nm_film_percent": 56, "width_of_hyperbolic_range_eV": 0.82, "absorption_of_a_small_sphere_in_water_um2_per_um3": {"400 to 700 nm": 19, "700 to 1350 nm": 13}, "mean_interband_ε2_from_800_to_2500_nm": 2.0}, "structure": {"origin_choice": 2, "cell": {"a": 4.093, "c": 8.221}, "sites": [["Sr", "2c", 0.25, 0.25, 0.3341], ["Ni", "2a", 0.75, 0.25, 0], ["As", "2c", 0.25, 0.25, 0.8614], ["H", "2b", 0.75, 0.25, 0.5]], "relaxed_in": "r²SCAN", "starting_structure": "a calculated one from the Alexandria database"}, "ground_state": {"method": "r²SCAN", "program": "dft", "energy_above_hull_meV_per_atom": 0, "magnetic_order": "none"}, "notes_on_the_results": {"notes": ["The free electrons' plasma energy is 3.87 eV (4.7 across c and 0.7 along c). The plasmon is given for light polarised across c, where the crystal conducts best. With the transitions between bands, the lowest plasmon lies at 1.34 eV, where that polarisation's ε₁ rises through zero and ε₂, with the free electrons' part, is 2.4. With such a loss a zero counts only if its width is under a fifth of its energy, and this one's width is 0.12 eV, which depends on the assumed damping. By axis, the lowest plasmons are: 1.34 eV across c and none under 8 eV (a zero at 0.21 eV is too damped) along c.", "Up to 8 eV, the mean ε₂ of the transitions between bands has local peaks of 8.8 at 1.7 eV, 7.0 at 3.4 eV and 6.1 at 6.2 eV. For light polarised across c, the ε₂ of the transitions between bands is already over 1 at 0.3 eV, the lowest energy that is looked at, so no onset is given. But it falls under 1 higher up. Counting only energies below 5 eV, it stays there longest from 1.00 eV, and that stretch ends at 1.30 eV. It is over 1 at the plasmon, so no clear window, in which it would stay under 1, opens there.", "At 633 nm, depending on the polarisation, it reflects 30% across c and 28% along c, a contrast of 3 points by the unrounded values.", "Between 0.5 and 5 eV, a small sphere of it in water absorbs with its most prominent peak at 1.25 eV, where its cross-section for each volume is 50 μm² per μm³ and ε is −3.6 + 1.8i for the polarisation that absorbs most. The sphere's plasmon needs ε₁ near −3.5 and a small ε₂.", "From 0.47 eV to 1.29 eV the crystal is hyperbolic: ε₁ is negative for one polarisation and positive for another, and in both larger in size than ε₂. The loss matters least at 0.74 eV, where ε is −35 + 6.8i across c and 6.8 + 1.0i along c. Its lower end is set by the positive ε₁, and just beyond it ε is 3.4 + 3.5i along c. Its upper end is set by the negative ε₁, and just beyond it ε is −1.5 + 2.0i across c."]}, "run_times": {"this_property": ["r²SCAN single point with independent-particle optics (8 atoms, 432 k-points, 108 bands, k·p interpolation between the k-points): 76 s on 4 vCPUs (Intel Xeon)."]}}